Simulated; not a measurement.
{"formula": "KZnFeF6", "space_group": "Imma", "property": "effective masses", "method": {"name": "r²SCAN+U without spin–orbit coupling or phonons, as the bare bands' conductivity masses, averaged over each edge's carriers at 300 K", "program": "The DFT code and BoltzTraP2 26.3.1"}, "notes": ["A carrier's mass is the harmonic mean over directions.", "The distance to the next band is the least at one k-point, among the states within 0.1 eV of the edge.", "The moments are held in their order, which a real crystal may have lost at 300 K. Another order, even of nearly the same energy, can halve or double a heavy mass.", "Values are capped at 50 mₑ. A heavier mass is only rough, and the interpolation's noise can make it far too light.", "These masses can depend strongly on the U, and with the same U two codes differed by a quarter in one of our tests. Real carriers in such a crystal may hop as small polarons, which are left out.", "Coordinates of k are in the reciprocal axes of the conventional cell.", "The remaining notes are on the crystal's structure and ground state.", "In our tests on five chlorides and bromides, the gap in r²SCAN with a U was up to 1.5 eV too narrow. We have tested no fluoride, whose gap may be several eV too narrow.", "r²SCAN+U can choose the wrong magnetic order, or give one to a crystal that really has none."], "caution": "Some of these results are doubtful; see the notes after them.", "values": {"electron_mass_mₑ": "over 50", "electron_masses_by_direction_mₑ": {"along b": "over 50", "along a": "over 50", "along c": "over 50"}, "electron_density_of_states_mass_mₑ": 32, "effective_density_of_conduction_states_at_300_K_per_cm3": 4.6e+21, "conduction_bottom_at": "zone-boundary point k = (0, 0.5, 0.5)", "distance_to_the_next_conduction_band_of_its_spin_eV": 0.03, "hole_mass_mₑ": 1.7, "hole_masses_by_direction_mₑ": {"along a": 1.1, "along c": 1.9, "along b": 3.9}, "hole_density_of_states_mass_mₑ": 3.8, "effective_density_of_valence_states_at_300_K_per_cm3": 1.8e+20, "valence_top_at": "zone-boundary point k = (0, 0.5, 0.5)", "distance_to_the_next_valence_band_of_its_spin_eV": 0.69}, "structure": {"cell": {"a": 7.133, "b": 7.406, "c": 10.48}, "sites": [["K", "4e", 0, 0.25, 0.5815], ["Zn", "4c", 0.25, 0.25, 0.25], ["Fe", "4a", 0, 0, 0], ["F", "4e", 0, 0.25, 0.3258], ["F", "4e", 0, 0.25, 0.9408], ["F", "16j", 0.196, 0.0487, 0.121]], "relaxed_in": "r²SCAN+U (U = 2.5 eV on Fe)", "starting_structure": "a guess, made by putting other elements into a known structure and scaling its cell"}, "ground_state": {"method": "r²SCAN+U", "program": "dft", "energy_above_hull_meV_per_atom": 35, "magnetic_order": "antiferromagnetic"}, "notes_on_the_results": {"notes": ["Electrons, whose edge lies at the zone-boundary point k = (0, 0.5, 0.5): 130 mₑ along b, 500 along a and 670 along c, with a harmonic mean of 260. Their density-of-states mass, with all bands and valleys, is 32.1 mₑ. At the edge's own wavevector, the next band of its spin lies 0.04 eV higher. Among the states within 0.1 eV of the edge, that vertical distance falls to about 0.03 eV."], "on_the_method": {"known_error": "We have no test on magnets or on bands as narrow as its electrons', whose masses depend strongly on the functional and the U, and whose real carriers often hop as small polarons."}}, "run_times": {"this_property": ["r²SCAN+U single point with band energies, 6 runs (18 atoms, 144 k-points, spin-polarised): from 26 s (bands at 57 k-points) to 61 s (bands at 260 k-points) on 16 vCPUs, summing to 4.5 min.", "BoltzTraP2, band interpolation and Boltzmann transport (18 atoms, 8 bands, 564 irreducible k-points): 7 s on 4 vCPUs (Intel Xeon).", "Together these used 72 vCPU-minutes."]}}